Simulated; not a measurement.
{"formula": "SrCaNi2As2", "space_group": "P-3m1", "property": "optical response and colour of a metal", "method": {"name": "r²SCAN", "program": "dft", "known_error": "In our tests on 21 metals, its reflectance near 633 nm missed the measured one by 4 percentage points in the median, but by 19 to 28 in copper, TiN and AuAl₂, and in an earlier test by 38 in VN."}, "notes": ["The spectrum is that of independent particles, without local fields or spin–orbit coupling. The free electrons' damping isn't calculated, but taken as 0.1 eV. The transitions between bands are smeared by 0.1 eV, and their lifetimes, which would smooth peaks and dips, are left out.", "These are the figures of the magnetic order that is given, and can change much with that order. The plasma energy and colour can be far off if the moments are false.", "The lowest plasmon is taken as the first energy at which ε₁ rises through zero with an ε₂ under 2, or under 5 if that zero is sharp. The strongest peak of energy loss can lie far higher."], "caution": "The crystal's structure or ground state is in some doubt; see the notes after the results.", "structure": {"cell": {"a": 4.022, "c": 8.73}, "sites": [["Sr", "1a", 0, 0, 0], ["Ca", "1b", 0, 0, 0.5], ["Ni", "2d", "1/3", "2/3", 0.261], ["As", "2d", "1/3", "2/3", 0.7388]], "relaxed_in": "r²SCAN", "starting_structure": "a calculated one from the Alexandria database"}, "values": {"unscreened_plasma_energy_of_free_electrons_eV": 4.28, "least_unscreened_plasma_energy_over_polarisations_eV": 0.82, "polarisation_of_plasmon_and_onset": "across c", "lowest_plasmon_eV": 2.84, "interband_onset_eV": null, "width_of_clear_window_above_plasmon_eV": 0.0, "reflectance_percent": {"450 nm": 34, "550 nm": 40, "633 nm": 48, "650 nm": 51}, "permittivity_at_633_nm": {"ε1": -0.08, "ε2": 4.9}, "dip_in_reflectance": {"wavelength_nm": 580, "reflectance_percent": 38}, "interband_ε2": {"0.5 eV": 2.7, "0.75 eV": 29, "1 eV": 10, "1.25 eV": 12, "1.5 eV": 11, "2 eV": 4.7, "3 eV": 5.2, "5 eV": 5.4}, "plasmonic_quality_−ε1/ε2_at_633_nm": 0.02, "colour_CIELAB": {"L*": 70, "a*": -4, "b*": 8, "C*": 9}, "sunlight_absorbed_by_an_opaque_piece_percent": 49, "daylight_through_a_10_nm_film_percent": 48, "width_of_hyperbolic_range_eV": 0.37, "absorption_of_a_small_sphere_in_water_um2_per_um3": {"400 to 700 nm": 31, "700 to 1350 nm": 6.3}, "mean_interband_ε2_from_800_to_2500_nm": 14}, "ground_state": {"method": "r²SCAN", "program": "dft", "energy_above_hull_meV_per_atom": 11, "magnetic_order": "ferromagnetic", "kind_of_order_is_decided_in_this_method": false}, "notes_on_the_results": {"notes": ["A reflectance is a flat surface's at normal incidence, and the colour is that of its mirror reflection in daylight. They and ε are means over polarisations. The film is free-standing, and the sunlight is AM1.5G. The sphere is far smaller than the wavelength, and a value for a range is a mean over photon energy. The dip is the lowest clear local minimum from 390 to 750 nm, and its place is only rough.", "The crystal is so anisotropic that the film is calculated from the whole tensor of ε, and not from its mean. The film's value is the daylight that passes through flat grains which are much wider than the wavelength, averaged over all their orientations, for unpolarised light that falls face on. A single crystal 10 nm thick would pass 45 to 53%, depending on its orientation. A film whose grains are far smaller than its thickness would pass 49%, by Bruggeman's effective medium. We haven't tested either model of the grains against a measured film, and grains of a size between them can give a value outside both.", "The free electrons' plasma energy is 4.28 eV (5.2 across c and 0.8 along c). The plasmon is given for light polarised across c, where the crystal conducts best. With the transitions between bands, the lowest plasmon lies at 2.84 eV, where that polarisation's ε₁ rises through zero and ε₂, with the free electrons' part, is 2.7. With such a loss a zero counts only if its width is under a fifth of its energy, and this one's width is 0.56 eV. By axis, the lowest plasmons are: 2.84 eV across c and 0.45 eV along c.", "Up to 8 eV, the mean ε₂ of the transitions between bands has 5 peaks, of which the lowest in energy and the most prominent are 29 at 0.8 eV, 13 at 1.4 eV, 6.9 at 4.1 eV and 7.8 at 6.6 eV. For light polarised across c, the ε₂ of the transitions between bands is already over 1 at 0.3 eV, the lowest energy that is looked at, so no onset is given. It is over 1 at the plasmon, so no clear window, in which it would stay under 1, opens there.", "At 633 nm, by axis, ε is −4.5 + 4.9i across c and 8.7 + 4.9i along c. Depending on the polarisation, it reflects 57% across c and 28% along c, a contrast of 29 points.", "Between 0.5 and 5 eV, a small sphere of it in water absorbs with its most prominent peak at 2.63 eV, where its cross-section for each volume is 50 μm² per μm³ and ε is −2.1 + 3.5i for the polarisation that absorbs most. The sphere's plasmon needs ε₁ near −3.5 and a small ε₂.", "From 1.56 eV to 1.93 eV the crystal is hyperbolic: ε₁ is negative for one polarisation and positive for another, and in both larger in size than ε₂. The loss matters least at 1.73 eV, where ε is −9.4 + 6.8i across c and 7.6 + 5.6i along c. Its lower end is set by the positive ε₁, and just beyond it ε is 7.1 + 7.3i along c. Its upper end is set by the negative ε₁, and just beyond it ε is −4.9 + 5.0i across c. The next widest such range is from 0.86 to 1.18 eV.", "The remaining notes are on the crystal's structure and ground state.", "The magnetic order is undecided, since the lowest states are too close to rank with confidence. DFT often gives a metal weak moments that the real one lacks, so this one's may not be real."]}, "run_times": {"this_property": ["r²SCAN single point with independent-particle optics (6 atoms, 882 k-points, 100 bands, k·p interpolation between the k-points, spin-polarised): 1.9 min on 4 vCPUs (AMD EPYC)."]}}